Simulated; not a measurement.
{"formula": "Pb2InI5", "space_group": "I4/mcm", "property": "lattice thermal conductivity", "of": {"temperature_K": 300}, "method": {"name": "the phonons' Boltzmann equation with three-phonon, four-phonon and isotope scattering, and wave-like tunnelling between branches, on forces from r²SCAN+rVV10", "program": "The DFT code, phono3py 4.13 and FourPhonon 1.3, with our own scripts for the force constants", "known_error": "In our tests near 300 K, some in PBEsol, crystals that were too anharmonic for this method or had imaginary modes came out at 0.3 to 4 times the measured value."}, "notes": ["The crystal is taken as perfectly ordered, and any mixing of its elements on one kind of site, as in a solid solution, would usually lower the conductivity, and greatly if their masses differ widely.", "An element's sites are numbered in the order in which the structure lists them.", "Wavevectors q are in the reciprocal axes of the conventional cell.", "The vibrations are calculated without spin–orbit coupling, which can shift them with such heavy atoms.", "The remaining notes are on the crystal's structure and ground state.", "Without spin–orbit coupling, the gap in r²SCAN+rVV10 of a halide of Tl or Pb is typically about 10% too narrow.", "With spin–orbit coupling a gap in r²SCAN+rVV10 is usually too narrow, so it needn't be nearer the real one than the gap without."], "caution": "Some of these results are doubtful; see the notes after them.", "structure": {"cell": {"a": 8.856, "c": 15.089}, "sites": [["Pb", "8h", 0.1605, 0.6605, 0], ["In", "4a", 0, 0, 0.25], ["I", "4c", 0, 0, 0], ["I", "16l", 0.1565, 0.6565, 0.3575]], "relaxed_in": "r²SCAN+rVV10", "starting_structure": "a calculated one from the Materials Project"}, "values": {"conductivity_W_per_m_K": null}, "ground_state": {"method": "r²SCAN+rVV10", "program": "dft", "energy_above_hull_meV_per_atom": 16, "magnetic_order": "none"}, "notes_on_the_results": {"notes": ["The conductivity isn't settled, since at 300 K the calculated widths of its phonons are on average 65.0% of their frequencies, counting none as over 100%, and we trust this perturbation theory only up to 8%. Without four-phonon scattering, whose calculated rates are unsure once they are so high, the mean width would be 32.5%. The fitted force constants give no imaginary phonon.", "The solution itself came to 0.15 W/(m K), as a mean over directions. That and the figures below may be far off, and count as no values. In our tests, crystals that were too anharmonic mostly came out at 0.4 to 0.9 times their measured conductivities, but CuI at 4 times. The force constants were fitted to the forces in 68 randomly displaced supercells, with Born charges found by perturbation theory with r²SCAN.", "By direction, the solution came to 0.16 W/(m K) in the plane of a and b, and 0.13 along c.", "The heat capacity is 1.11 MJ/(m³ K). In displacements as large as classical thermal motion's, the cubic forces are 25% of the harmonic ones. The strongest bonds set that figure, which says little of a loosely held atom. Over all the modes, most of which carry little heat, the phonons' widths are on average 65.0% of their frequencies, and would be 32.5% without four-phonon scattering. Four-phonon collisions make 48% of the scattering of those that carry the heat.", "Half of the heat is carried by phonons below 67 cm⁻¹, and nine tenths below 106, in a spectrum that reaches 122. Half is carried by free paths of over 0.11 nm, in modes that hold 13% of the heat capacity. Half is carried by phonons that are faster than 0.61 km/s, and half by those that live longer than 0.20 ps. These medians follow whichever modes still carry the heat, so more scattering can raise them.", "By frequency, 23% of the heat is carried below 40 cm⁻¹, and from there, in steps of 20 cm⁻¹, the shares are 21, 16, 21 and 19%. By branch, counted from the lowest at each wavevector, the first 6 carry 0, 0, 0, 0, 1 and 0%, and the other 42 together 98%.", "These are the 8 modes with the largest shares of the heat on this mesh of 490 wavevectors, each with its number of equivalent wavevectors, its frequency, speed and lifetime, and their joint share: branch 38 at q = (1/7, 0, 1/5), ×8, 88 cm⁻¹, 1.8 km/s, 0.20 ps, 0.8%; branch 21 at q = (3/7, 2/7, 2/5), ×16, 48 cm⁻¹, 1.3 km/s, 0.17 ps, 0.7%; branch 20 at q = (3/7, 2/7, 1/5), ×16, 47 cm⁻¹, 1.6 km/s, 0.12 ps, 0.7%; branch 46 at q = (4/7, 2/7, 1/5), ×16, 108 cm⁻¹, 0.84 km/s, 0.31 ps, 0.5%; branch 42 at q = (2/7, 1/7, 1/5), ×16, 95 cm⁻¹, 0.86 km/s, 0.29 ps, 0.5%; branch 46 at q = (3/7, 2/7, 3/5), ×16, 106 cm⁻¹, 0.87 km/s, 0.28 ps, 0.5%; branch 38 at q = (2/7, 1/7, 4/5), ×16, 85 cm⁻¹, 0.95 km/s, 0.20 ps, 0.4%; branch 12 at q = (2/7, 1/7, 1/5), ×16, 30 cm⁻¹, 1.4 km/s, 0.08 ps, 0.4%. The modes nearest Γ also stand for the longer waves that the mesh misses, so their shares, and those of the lowest frequencies, depend on the mesh. The four-phonon rates are sampled at random, so the lifetime and share of a mode that is scattered mostly that way can be far off.", "It would be 17% higher without four-phonon scattering, the same with one isotope of each element, and the same by relaxation times. Tunnelling between modes gives 93% of it, or 0.14 W/(m K), which is left out of the shares of the heat above. In grains of 100 nm, whose walls scatter every phonon, it is 0.15 W/(m K), or 100% as much. That includes 0.14 W/(m K) of tunnelling, which was calculated again with the walls' scattering added to the modes' widths. Of the heat in those grains, tunnelling aside, half is carried below 67 cm⁻¹ and nine tenths below 106, and the lowest three branches carry 1%. With tunnelling, the conductivity within such a grain is 0.16 W/(m K) along a, 0.16 along b and 0.13 along c. Tunnelling isn't calculated again for the mean values without four-phonon scattering and with one isotope of each element, but is held at 0.14 W/(m K).", "By the fitted force constants, the lowest optical mode at Γ is 10 cm⁻¹, moving the atoms mostly perpendicular to c, with 52% of its kinetic energy on In, 34% on I (26% on I2) and 14% on Pb; and the lowest mode of the waves that double the cell, at the zone-boundary point q = (0, 0, 1), is 8 cm⁻¹, moving the atoms mostly along c, with 81% of its kinetic energy on In and 19% on I (11% on I2). Under 40 cm⁻¹ the fit can be off by tens of cm⁻¹, and can hide a weak instability. A mode can be low because its atoms are heavy, so these shares needn't show which atom is held most loosely.", "At 300 K its phonons are strongly damped. Heat then also shifts their frequencies, which is left out, and can change the value by a third or more.", "In its harmonic spectrum, by frozen waves, a mode at Γ or on the zone's boundary is too soft, beside the calculation's noise, to be sure of its frequency or that it's real."]}, "run_times": {"this_property": ["Drawing of randomly displaced supercells: 1 s on 4 vCPUs (Intel Xeon).", "r²SCAN+rVV10 single point, 72 runs: from 8 s (48 atoms, 2 k-points) to 37 s (80 atoms, 4 k-points) on 16 vCPUs (AMD EPYC), summing to 22 min.", "r²SCAN DFPT permittivity and Born charges with their ground state (16 atoms, 3×3×3 k-mesh, further k-points of its own for the field's response): 44 s on 16 vCPUs (AMD EPYC).", "phono3py and FourPhonon, phonon Boltzmann transport with three-phonon scattering and randomly sampled four-phonon processes, after a fit of force constants to given forces (16 atoms, 490 three-phonon q-points): 5.8 min on 16 vCPUs (Intel Xeon).", "Together these used 7.7 vCPU-hours."]}}